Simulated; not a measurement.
{"formula": "Cd3MnTe4", "space_group": "Pmm2", "property": "altermagnetism and spin splitting", "method": {"name": "r²SCAN+rVV10", "program": "dft", "known_error": "Its classing of a given order agreed with a second analysis for all 137 antiferromagnets in our tests, so it is as sure as the calculated order and structure."}, "notes": ["In the calculated order, spins are opposed in all of the Mn–Mn pairs at 4.57 Å and in none at 6.45 Å. The real crystal's pattern can be another.", "The values leave out spin–orbit coupling.", "The remaining notes are on the crystal's structure and ground state.", "Without a U, the gap in r²SCAN+rVV10 of a compound with moments on an open d shell can be several times too narrow.", "With spin–orbit coupling a gap in r²SCAN+rVV10 is usually too narrow, so it needn't be nearer the real one than the gap without.", "r²SCAN+rVV10 can choose the wrong magnetic order, or give one to a crystal that really has none."], "caution": "The crystal's structure or ground state is in some doubt; see the notes after the results.", "values": {"is_altermagnet": false, "largest_spin_moment_within_a_sphere_μB": 4.36}, "structure": {"cell": {"a": 4.567, "b": 9.132, "c": 6.451}, "sites": [["Cd", "1a", 0, 0, 0], ["Cd", "2h", 0.5, 0.2545, 0.4976], ["Mn", "1b", 0, 0.5, 0.9946], ["Te", "1c", 0.5, 0, 0.744], ["Te", "1d", 0.5, 0.5, 0.7641], ["Te", "2g", 0, 0.2581, 0.2409]], "relaxed_in": "r²SCAN+rVV10", "starting_structure": "a calculated one from the Materials Project"}, "ground_state": {"method": "r²SCAN+rVV10", "program": "dft", "energy_above_hull_meV_per_atom": 9, "magnetic_order": "antiferromagnetic"}, "notes_on_the_results": {"notes": ["It isn't an altermagnet, since a translation takes one spin's atoms to the other's, which makes the two spins' bands the same at every k-point. None of the orders that were searched is one.", "The remaining notes are on the crystal's structure and ground state.", "The ground state's band edges weren't searched for again with spin–orbit coupling, so its gap with that may be too wide."]}}